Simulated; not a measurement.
{"formula": "K2Sb2(SO4)F6", "space_group": "P2_1/c", "property": "orbital make-up of the electronic states", "method": {"name": "r²SCAN, with Löwdin's projections of the states", "program": "our DFT code", "known_error": "In our tests on 61 crystals, our DFT code and VASP agreed within 0.05 eV on a centre and 1 point on a share nine times in ten, but another choice of orbitals often changes a share by 10 to 60% of itself, and typically moves a centre by 0.1 eV, or by 0.3 for an early metal's d and 0.7 for a metal's p."}, "notes": ["Our DFT code projects the states on free atoms' orbitals, made orthogonal by Löwdin's method, and our own script averages over energy, so counts and shares are approximate.", "A shell's centre is the mean energy of the middle 80% of its filled states, over all its element's atoms, and its marks are the means around their 10% and 90% points. Its count includes its share of the bonds, so a formally empty shell has one too.", "What a shell has below the lowest energy that is counted, as in the 2s bands of N, O and F, is left out, so its count can be short.", "Energies are from the valence-band top, and states are counted down to −12 eV, or −17 for K 3p and Sb 5s. A shell may have gaps between its marks, so its centre is a mean and needn't be a level. Weight in a distant band can pull a mark far out, and the centre too.", "The shares of the highest filled and the lowest empty state are means over any states that are degenerate with them. Those within 0.3 eV can differ, since a flatter band nearby can outweigh that state.", "The rest of the states lies in shells that aren't named, such as most elements' outer s, or in no orbital, as between the atoms. Most metals' empty p shells aren't projected on, so their neighbours' counts and shares take in part of that weight.", "These states are calculated without spin–orbit coupling, which would split Sb 5p.", "The remaining notes are on the crystal's structure and ground state.", "The gap in r²SCAN is typically 20 to 30% too narrow, by our tests."], "values": {"filled_shells": {"K 3p": {"electrons_per_atom": 6.0, "centre_eV": -11.07, "lower_mark_eV": -11.2, "upper_mark_eV": -10.9}, "Sb 5s": {"electrons_per_atom": 1.6, "centre_eV": -5.37, "lower_mark_eV": -8.8, "upper_mark_eV": -0.4}, "Sb 5p": {"electrons_per_atom": 1.2, "centre_eV": -3.93, "lower_mark_eV": -6.5, "upper_mark_eV": -0.7}, "S 3p": {"electrons_per_atom": 1.2, "centre_eV": -6.17, "lower_mark_eV": -6.9, "upper_mark_eV": -3.8}, "O 2p": {"electrons_per_atom": 4.9, "centre_eV": -2.98, "lower_mark_eV": -7.0, "upper_mark_eV": -0.5}, "F 2p": {"electrons_per_atom": 5.6, "centre_eV": -3.54, "lower_mark_eV": -5.5, "upper_mark_eV": -2.5}}, "shares_within_0.3_eV_of_the_valence_band_top_percent": {"O 2p": 61, "Sb 5s": 17, "F 2p": 12, "Sb 5p": 8, "the rest": 2}, "shares_within_0.3_eV_of_the_conduction_band_bottom_percent": {"Sb 5p": 68, "F 2p": 11, "O 2p": 3, "Sb 5s": 1, "S 3p": 1, "the rest": 15}, "shares_of_the_highest_filled_state_percent": {"O 2p": 57, "Sb 5s": 20, "F 2p": 13, "Sb 5p": 9, "the rest": 1}, "shares_of_the_lowest_empty_state_percent": {"Sb 5p": 70, "F 2p": 11, "O 2p": 4, "Sb 5s": 2, "S 3p": 1, "the rest": 14}}, "structure": {"cell": {"a": 9.146, "b": 5.725, "c": 19.16, "beta": 103.51}, "sites": [["K", "4e", 0.0212, 0.2457, 0.4273], ["K", "4e", 0.3582, 0.2409, 0.1738], ["Sb", "4e", 0.1756, 0.7524, 0.7787], ["Sb", "4e", 0.3142, 0.7208, 0.5006], ["S", "4e", 0.3666, 0.2266, 0.3779], ["O", "4e", 0.2322, 0.1271, 0.8502], ["O", "4e", 0.3531, 0.1216, 0.4468], ["O", "4e", 0.38, 0.0441, 0.3249], ["O", "4e", 0.4956, 0.6243, 0.6079], ["F", "4e", 0.0703, 0.5232, 0.2051], ["F", "4e", 0.1024, 0.716, 0.9468], ["F", "4e", 0.1367, 0.5339, 0.6968], ["F", "4e", 0.2098, 0.0194, 0.045], ["F", "4e", 0.2644, 0.555, 0.0671], ["F", "4e", 0.355, 0.6451, 0.249]], "relaxed_in": "r²SCAN", "starting_structure": "a measured one from the Crystallography Open Database"}, "ground_state": {"method": "r²SCAN", "program": "our DFT code", "energy_above_hull_meV_per_atom": 0, "magnetic_order": "none"}, "notes_on_the_results": {"notes": ["The highest energy at which K 3p holds most of the states is −10.92 eV, and the next band begins 1.25 eV above that."]}, "run_times": {"this_property": ["Our DFT code, r²SCAN single point with density of states (60 atoms, 45 k-points, 210-point k-mesh for the density of states): 4.7 min on 16 vCPUs (AMD EPYC)."]}}